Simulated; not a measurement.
{"formula": "EuIr3Ge7", "space_group": "R-3c", "property": "relaxed structure and formation energy", "method": {"name": "r²SCAN", "program": "dft", "known_error": "On alloys and other crystals with few anions or none in our tests, it missed measured formation enthalpies by 0.05 eV per atom and volumes by 1.5% on average. Its competing phases and elements may have used any of our builds. Put on one zero, their energies agreed within 0.13 meV per atom in nine of ten, but about one magnetic run in fifty ended in another state."}, "notes": ["A learned potential took the relaxation's first steps, and DFT finished it. No distortion of lower symmetry was looked for, except any that an order of spins or orbitals brings, so the crystal may be unstable against one.", "The values with spin–orbit coupling rest on a further run, with no atom moved and the spins started along c. All the others leave it out.", "The hull is built from a list of measured and predicted phases of these elements, in the same method. Most of those were relaxed by a learned potential and then loosely by DFT, which in a few left the potential's cell as it was.", "In our tests the cohesive energies of 22 transition metals missed by 0.4 eV per atom on average, and a compound carries its elements' errors in proportion.", "The states at the Fermi level are averaged over about 0.1 eV.", "A label such as Ge1 counts that element's sites, in the structure's order.", "The formation energy is relative to distorted bcc Eu (antiferromagnetic in r²SCAN), fcc Ir and diamond Ge.", "Our list of phases has no other structure of this formula, so none was compared.", "r²SCAN puts Eu's filled 4f levels too high, which narrows the gap of a compound of divalent Eu or closes it, and its volume can be 5% too small. It also binds trivalent Eu too weakly, by about 0.6 eV for each Eu atom beyond its usual error, in our test against measurement.", "r²SCAN can choose the wrong magnetic order in a metal."], "structure": {"cell": {"a": 7.914, "c": 20.798}, "sites": [["Eu", "6b", 0, 0, 0], ["Ir", "18e", 0.3168, 0, 0.25], ["Ge", "6a", 0, 0, 0.25], ["Ge", "36f", 0.014, 0.2082, 0.1361]], "relaxed_in": "r²SCAN", "before_relaxation": {"source": "a calculated one from the Materials Project", "space_group": "R-3c", "cell": {"a": 7.98, "c": 21.002}, "sites": [["Eu", "6b", 0, 0, 0], ["Ir", "18e", 0.317, 0, 0.25], ["Ge", "6a", 0, 0, 0.25], ["Ge", "36f", 0.0141, 0.2099, 0.136]]}}, "values": {"formation_energy_eV_per_atom": -0.446, "energy_above_hull_meV_per_atom": 0, "cohesive_energy_eV_per_atom": 5.06, "band_gap_eV": 0.0, "states_at_fermi_level_per_eV_per_atom": 0.33, "unenhanced_sommerfeld_coefficient_mJ_per_K2_per_mol_of_atoms": 0.77, "density_g_per_cm3": 10.93, "volume_Å3_per_atom": 17.09, "magnetic_order": "antiferromagnetic", "kind_of_order_is_decided_in_this_method": true, "net_moment_μB_per_formula_unit": 0.0, "formation_energy_with_spin_orbit_eV_per_atom": -0.438, "band_gap_with_spin_orbit_eV": 0.0, "states_at_fermi_level_with_spin_orbit_per_eV_per_atom": 0.36, "dimensions_of_bonding": 3, "is_polar": false, "nearest_neighbours_Å": {"Ir–Ge": 2.51, "Eu–Ir": 3.21}, "neighbours": {"Eu": "6 Ir at 3.21 Å and 12 Ge (6 at 3.25 and 6 at 3.28 Å)", "Ir": "7 Ge at 2.51 to 2.63 Å and 2 Eu at 3.21 Å", "Ge1": "3 Ir at 2.51 Å and 6 Ge at 2.86 Å", "Ge2": "3 Ir (1 at 2.54, 1 at 2.57 and 1 at 2.63 Å), 5 Ge at 2.76 to 2.89 Å and 2 Eu at 3.25 and 3.28 Å"}, "lowest_mixture_of_other_formulas": [{"formula": "EuIrGe3", "space_group": "I4mm", "share_of_atoms": 0.455, "formation_energy_eV_per_atom": -0.639, "structure_is_from": "the Materials Project"}, {"formula": "Ir4Ge5", "space_group": "P-4c2", "share_of_atoms": 0.409, "formation_energy_eV_per_atom": -0.355, "structure_is_from": "the Materials Project"}, {"formula": "Ge", "share_of_atoms": 0.136}], "energy_above_that_mixture_meV_per_atom": -10}, "notes_on_the_results": {"notes": ["The relaxed crystal is itself among the listed phases, one from the Materials Project, and the Materials Project or the COD lists a sample in its space group."]}, "run_times": {"relaxation_and_ground_state": ["The learned potential PET-OMat, first guess at the structure, which DFT may not use (22 atoms): 8 s on 4 vCPUs (Intel Xeon).", "r²SCAN single point (22 atoms, 3×3×3 k-mesh, spin-polarised): 28 s on 4 vCPUs (AMD EPYC).", "r²SCAN single point, 8 runs (spin-polarised): from 13 s (22 atoms, 128 k-points, light settings) to 81 s (44 atoms, 64 k-points, light settings) on 16 vCPUs (AMD EPYC), summing to 5.0 min.", "r²SCAN relaxation (22 atoms, 100 k-points, spin-polarised, 5 steps): 27 s on 16 vCPUs (AMD EPYC).", "r²SCAN single point with band energies (22 atoms, 320 k-points, bands at 132 k-points, spin-polarised): 94 s on 16 vCPUs (AMD EPYC).", "r²SCAN single point with density of states (22 atoms, 4×4×4 k-mesh, 8×8×8 k-mesh for the density of states, spin-polarised): 37 s on 16 vCPUs (AMD EPYC).", "r²SCAN+SOC single point with density of states (22 atoms, 4×4×4 k-mesh, 8×8×8 k-mesh for the density of states): 2.0 min on 16 vCPUs (AMD EPYC).", "Together these used 2.6 vCPU-hours."]}}